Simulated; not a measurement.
{"formula": "Ba3CdRuO6", "space_group": "R-3c", "property": "Mössbauer parameters", "of": {"nucleus": "99Ru"}, "method": {"name": "r²SCAN", "program": "dft", "known_error": "In our tests its isomer shifts missed 11 measured ones by 0.06 mm/s on average, of a range of 1.9."}, "notes": ["The parameters are for atoms at rest. Velocities are for the γ ray of 89.4 keV. The coupling is eQVzz, for the excited level's tabulated quadrupole moment Q of +231 mb (Stone, IAEA, INDC(NDS)-0833, 2021).", "The hyperfine field rests on the calculated magnetic order, leaves out its orbital and dipolar parts, which can be as large, and isn't given as a value. In our tests on two oxides, with parallel spins, it was 0.9 and 2.9 times the measured one.", "The isomer shift is against Ru metal, from the density at the nucleus by a straight line that is fitted to the measured shifts of 11 sites. Four of those are complex ions, which we calculated in salts of our own choice. We haven't compared this nucleus's calculated couplings with measured ones.", "The gradients are those of the magnetic state, whose order, uneven filling of the orbitals or slight distortion can give a site a gradient or an asymmetry that the structure's symmetry forbids.", "The gradient at Ru depends on how its open d shell is filled, which spin–orbit coupling, left out here, can change. In our tests on four salts of Fe with nearly degenerate d orbitals, the splittings were mostly 1.6 to 3 times too large.", "The remaining notes are on the crystal's structure and ground state.", "r²SCAN can choose the wrong magnetic order, or give one to a crystal that really has none."], "caution": "The crystal's structure or ground state is in some doubt; see the notes after the results.", "values": {"sites": {"Ru": {"isomer_shift_mm_per_s": -0.26, "quadrupole_coupling_mm_per_s": 1.15, "Vzz_1e21_V_per_m2": 14.8, "asymmetry": 0.27, "Vzz_axis": "at 24° to its shortest bond (to O)", "contact_hyperfine_field_T": null}}}, "structure": {"cell": {"a": 10.176, "c": 11.871}, "sites": [["Ba", "18e", 0.3604, 0, 0.25], ["Cd", "6a", 0, 0, 0.25], ["Ru", "6b", 0, 0, 0], ["O", "36f", 0.0168, 0.1663, 0.3958]], "relaxed_in": "r²SCAN", "starting_structure": "a guess, made by putting other elements into another crystal's structure, and relaxing or resizing it with learned potentials"}, "ground_state": {"method": "r²SCAN", "program": "dft", "energy_above_hull_meV_per_atom": 0, "magnetic_order": "ferromagnetic", "kind_of_order_is_decided_in_this_method": false}, "notes_on_the_results": {"notes": ["At Ru the calculation gives a contact hyperfine field of −34.0 T, counted as positive along the crystal's net spin moment.", "By Löwdin's projections, Ru's d orbitals hold 6.25 electrons, and dxy + dx²−y² − (dxz + dyz)/2 − dz² is +0.55, with z along the axis of Vzz. These counts move charge from anions to cations, so they compare only between sites with like neighbours, and to about 0.03 electron. A positive imbalance makes Vzz more positive, but uneven p orbitals, which aren't counted, often outweigh it.", "The remaining notes are on the crystal's structure and ground state.", "The magnetic order is undecided, since the lowest states are too close to rank with confidence.", "A distortion to a lower symmetry strains the crystal by up to 1.4% and shifts atoms by up to 0.07 Å, which is averaged out in the structure that is given.", "Without a U, the gap in r²SCAN of a compound with moments on an open d shell can be several times too narrow.", "The ground state leaves out spin–orbit coupling, which is strong on Ru, and can change or remove the moments, and with them the order and any gap."]}, "run_times": {"this_property": ["r²SCAN single point with electric field gradients (22 atoms, 120 k-points, spin-polarised): 47 s on 16 vCPUs (Intel Xeon).", "r²SCAN single point (22 atoms, 120 k-points, spin-polarised): 70 s on 16 vCPUs (Intel Xeon).", "Together these used 31 vCPU-minutes."]}}